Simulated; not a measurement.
{"step": "RhCl(CO)2* → RhCl(CO)* + CO*", "covered_by": "CH3*, 8 in the cell, or 7.5 a nm²", "face": "Rh(211)", "about": "Part of a network of reactions for the thermal atomic layer deposition of Rh on itself. The slab was cut from the crystal at rev-vdW-DF2's lattice (a = 3.811 Å), and is 8.4 Å thick, with its lowest 50% of atoms held. It has (111) terraces three atoms wide, between (100) steps. In rev-vdW-DF2's tests of this slab with Cl, CO and an adatom, a finer k-mesh than the energies' moved an energy of adsorption by up to 0.02 eV (1.3%), a wider cell (where the site was the same) by 0.006 eV (0.4%), and more held layers by 0.03 eV (1.7%), where the percentages are of those energies' mean size. The clean slab has no moment in rev-vdW-DF2, but r²SCAN+rVV10 has a magnetic state that is 2 meV an atom lower, which isn't used.", "method": "Plane-wave PAW DFT in our DFT code. rev-vdW-DF2 made the structures and vibrations, from starts that learned potentials proposed, and r²SCAN+rVV10, optB88-vdW and RPBE are single points on those structures. optB88-vdW is close kin to rev-vdW-DF2, so their agreement shows little. RPBE has no dispersion, so it binds large fragments too weakly, to the slab and to each other. A star marks what is adsorbed. Energies are electronic, with no zero-point energy unless they say so. PET-MAD ran with D3 dispersion. The slab is Rh72, with its lowest 36 atoms held, in a cell of 1.07 nm² by 25 Å, with a dipole correction. Its k-mesh is 2×2 shifted for structures and 3×3 for energies, which are extrapolated from a Gaussian smearing of 0.2 eV. Each energy had a search for lower electronic states. rev-vdW-DF2's also tested for a magnet, and the other methods have spin only where it found one. In a bond or a structure the slab's atoms are marked (s) and the layer's (l), and z is from the slab's highest atom under the layer alone. Atoms count as bonded within 1.22 times the sum of their covalent radii plus 0.1 Å, and hollows of different stacking aren't told apart. Wavenumbers are with the slab held still, so by the reduced mass the stretch of a bond to one of its atoms is too low, by up to about half where that atom is much the lighter. The layer is held still too, so the stretch of a heavy atom's bond to one of its light atoms can be several times too low. The layer's copies are spectators, and whatever the equation names is added to them. Every structure has that same count, which stay whole on the slab but are arranged anew, and its energy is taken against the layer alone, as its own search arranged it, which needn't be the lowest way. What is added can squeeze the spectators into the rest of a small cell, which can cost more than on a wide face at this coverage. Only a metal atom that is added, bare or in a complex, may bond to spectators, and not if one of its ligands is their like. Any other bond to one counts as another species, and so as another step. Whether such a layer would form, or last at a process's temperature, isn't tested here. Each reactant and product is at its lowest found, in a cell of its own with the whole layer. But RhCl(CO)2* was sought by landing the free molecule, so a lower form may lie behind a barrier. A path may pass through such a form, and the values still count from the given one.", "the_layer_alone_in_rev-vdW-DF2": {"copies_by_their_bonds": {"C to 1 Rh": 6, "C to 2 Rh; H to 1 Rh": 2}}, "search": "The learned potential PET-MAD began 18 scans and 40 guesses with the bonds half made, tried tops in 80 further arrangements of the spectators, and refined the lowest. DFT tried 3 of its lowest paths, and a lower one may exist. Moves between sites, of the spectators too, are taken to be faster than the step.", "known_errors": ["Against 15 barriers of small molecules on Ru, Rh, Ir and NiAl, derived from measurements (three are those of functionals that match molecular beams, one of them RPBE), the mean absolute error was 0.41 eV (46% of the mean size) in rev-vdW-DF2, 0.50 (55%) in r²SCAN+rVV10, 0.35 (39%) in optB88-vdW and 0.16 (18%) in RPBE. On average rev-vdW-DF2 put the 7 from the gas 0.56 eV (77%) too low, the 5 splittings on the surface 0.29 eV (31%) too low and the 3 recombinations 0.28 eV (22%) too high. In rev-vdW-DF2, 29 differences between them of over 0.2 eV (0.87 on average) were 58% off, and 86% had the right sign. So rev-vdW-DF2 missed our pass mark (0.2 eV and 25%, with differences under 50% off and 85% right in sign). RPBE met it. Trends between faces are barely tested. No measured case had a halogen, a precursor or a large ligand, or was on Mo or a silicide.", "In all 26 whole reactions that were checked against tabulated enthalpies (of metal halides, carbonyls and RuO₄), all four methods put the way from the gaseous precursor to the film too far uphill, by a mean 1.6 to 1.9 eV a molecule (47% to 57% of the mean size). Their spread doesn't show this error, and how it's shared among the steps is unknown.", "That check is of clean faces. Among spectators only two values were checked, water's binding among O on Ru and CO's barrier to burning among O on Rh (with 0.44 of a layer, against the measured 0.5), and the mean absolute error was 0.18 eV (20% of the mean size) in rev-vdW-DF2, 0.33 (37%) in r²SCAN+rVV10, 0.18 (21%) in optB88-vdW and 0.27 (30%) in RPBE. These are too few for a pass.", "A lower arrangement may exist. A fragment that is no step's reactant has seldom had such a start.", "Of 161 random states and tops on covered faces, a search twice as long from another seed found one lower by over 0.1 eV for 29 (18%), by 1.12 eV at most, and only a higher one for 25. It found one for 1 of the 2 that had none.", "In 14 random cases with no spin in the narrower cells, VASP's r²SCAN+rVV10 gave the saddles' heights over their two ends within 0.008 eV of this program's on average (1.0% of their mean size), and 0.04 eV at worst."], "outcome": "The top is a saddle that was converged on DFT's forces, with a negative curvature along its mode. DFT relaxations from its two sides gave the structures before and after it. Those could stop at 0.05 eV/Å, so either may be a shelf and no true minimum.", "top_above_the_reactants_eV": {"covered": {"rev-vdW-DF2": 0.45, "r²SCAN+rVV10": 0.48, "optB88-vdW": 0.45, "RPBE": 0.51, "range": "0.06 eV, 13% of their mean size (0.03 eV without RPBE)"}, "clean": {"rev-vdW-DF2": 0.04, "r²SCAN+rVV10": 0.05, "optB88-vdW": 0.01, "RPBE": 0.01}}, "top_above_the_free_molecule_eV": {"covered": {"rev-vdW-DF2": -1.53, "r²SCAN+rVV10": -2.12, "optB88-vdW": -1.25, "RPBE": 1.47, "range": "3.59 eV, 225% of their mean size (0.87 eV without RPBE)", "signs": "differ, but only by RPBE's"}, "clean": {"rev-vdW-DF2": -4.34, "r²SCAN+rVV10": -4.88, "optB88-vdW": -4.27, "RPBE": -2.62}}, "rise_of_the_top_from_the_clean_face_eV": {"rev-vdW-DF2": 2.81, "r²SCAN+rVV10": 2.76, "optB88-vdW": 3.02, "RPBE": 4.09, "range": "1.33 eV, 42% of their mean size (0.26 eV without RPBE)", "signs": "agree"}, "entrance": "PET-MAD pressed the molecule through the layer onto the slab and lifted it off in several ways, and DFT relaxed only the highest point of the lowest one or two, with the height of its centre held and springs that keep its bonds from stretching far, which can raise it. A point whose layer then moved by over 0.8 Å is passed over, so the easiest way in may be lower. It lay 5.5 Å from the slab, and at -0.22 eV against the free molecule in rev-vdW-DF2. So no clear barrier over the gas was seen, but the potential may hide one further in.", "rates": {"about": "By transition-state theory, at kT/h over the highest in free energy of the top and the two sides, with no tunnelling, diffusion or count of equivalent paths. Where two fragments meet, a constant is per site, and is to be multiplied by both coverages. The adsorbate's atoms vibrate harmonically on a rigid slab, with imaginary modes and those under 50 cm⁻¹ raised to that, which understates the entropy of what is loosely bound. They leave out the layer's own vibrations and the entropy of its arrangements. The products apart have no energy here, so no rise to them is counted.", "°C": [200, 300, 400], "forward": {"rev-vdW-DF2_zero_point_change_to_the_top_eV": -0.05, "rev-vdW-DF2_prefactor_over_the_top_at_300_°C_per_s": "7.4e+12", "log10_rate_constant_per_s": {"rev-vdW-DF2": [8.5, 9.3, 9.9], "r²SCAN+rVV10": [8.2, 9.1, 9.7], "optB88-vdW": [8.6, 9.4, 9.9], "RPBE": [7.9, 8.8, 9.4], "range": [0.7, 0.6, 0.5], "range_without_RPBE": [0.4, 0.3, 0.2]}}, "from_the_gas": {"about": "Of an ideal gas that is trapped at every collision, and then either leaves or takes this step, on 15 sites a nm². It assumes a free way to where the path begins, which may be a ready hole in the layer, so the real chance may be orders of magnitude lower.", "collisions_per_site_and_s_at_10_Pa": [5800.0, 5300.0, 4900.0], "log10_chance_per_collision_if_the_way_in_is_free": {"rev-vdW-DF2": [0.0, 0.0, 0.0], "r²SCAN+rVV10": [0.0, 0.0, 0.0], "optB88-vdW": [0.0, 0.0, 0.0], "RPBE": [-22.7, -19.8, -17.8], "range": [22.7, 19.8, 17.8], "range_without_RPBE": [0.0, 0.0, 0.0]}}}, "in_rev-vdW-DF2": {"apart": {"RhCl(CO)2*": "Rh to 5 Rh; C to 1 Rh (×2); Cl to 1 Rh"}, "along_the_path": {"before": {"eV_against_the_top_on_the_structures_mesh": -0.24, "parting_Rh1–C2_Å": 2.01, "bonded": "Rh to 5 Rh; C to 2 Rh; C to 1 Rh; Cl to 1 Rh"}, "top": {"eV_against_the_top_on_the_structures_mesh": 0.0, "parting_Rh1–C2_Å": 2.52, "bonded": "Rh to 5 Rh; C to 3 Rh; C to 1 Rh; Cl to 1 Rh"}, "after": {"eV_against_the_top_on_the_structures_mesh": -0.27, "parting_Rh1–C2_Å": 3.51, "bonded": "Rh to 5 Rh; C to 2 Rh; C to 1 Rh; Cl to 1 Rh"}}, "at_the_top": {"bonds_to_the_slab_Å": {"Rh1–Rh(s)": [2.55, 2.6, 2.6, 2.63, 2.69], "C2–Rh(s)": [2.02, 2.1, 2.43], "C4–Rh(s)": [2.04], "Cl6–Rh(s)": [2.45]}, "own_bonds_Å": {"Rh1–C2": 2.52, "C2–O3": 1.21, "Rh1–C4": 1.97, "C4–O5": 1.18, "Rh1–Cl6": 2.35}, "bader_charge_e": -0.83, "bader_charges_e": {"Rh1": 0.31, "C2": 0.68, "O3": -1.1, "C4": 0.82, "O5": -1.1, "Cl6": -0.44}, "work_function_eV": {"the_layer_alone": 4.63, "with_it": 5.08}, "wavenumbers_cm-1": "246i 102 113 132 151 159 171 184 217 249 288 329 348 385 414 460 1604 1787", "to_the_nearest_spectators_Å": ["O3–H(l) 2.22", "O5–H(l) 2.36", "Cl6–H(l) 2.39"], "structure_Å": "Rh1 0.00 0.00 0.71; C2 1.66 -1.86 0.37; O3 2.40 -1.63 1.30; C4 1.53 1.05 1.35; O5 2.14 1.11 2.36; Cl6 -1.72 -0.19 2.31; Rh(s) -0.94 0.89 -1.49; Rh(s) 1.21 -0.87 -1.42; Rh(s) 1.52 1.73 -0.57; Rh(s) -0.20 -2.62 0.12; Rh(s) -2.37 -0.81 0.03; Rh(s) 1.89 -4.24 -0.07; H(l) 4.29 -0.57 1.81; H(l) 2.45 3.44 2.49; H(l) -3.69 1.13 2.59"}}, "notes": ["In RPBE the reactant lies above the free molecule at this structure, so barriers and rates from that state mean little there."], "doubts": ["Some of these results are doubtful; see the notes after them."], "notes_on_the_results": {"doubts": ["In rev-vdW-DF2 2 of 5 starts of RhCl(CO)2* on the clean face didn't stay as they were. The lowest of those became Rh(CO)2* + Cl*, 0.30 eV below the given state, which may be short-lived.", "On PET-MAD 28 of 112 starts of RhCl(CO)2* on the clean face broke up, so it may split as it lands. Its state is only the lowest that stayed whole."]}, "run_times": ["a search for a fragment's layers with the learned potential PET-MAD (136 atoms): 6,248 s on 16 vCPUs (AMD EPYC).", "anneals by molecular dynamics, and relaxations with a learned potential, and not DFT (104 atoms): 113 s on one shared H100.", "relaxations with a learned potential, and not DFT (104 atoms): 2 s on one shared H100.", "rev-vdW-DF2 relaxation of a slab in our DFT code, 5 runs (104 atoms): 213 to 346 s each on 16 vCPUs (AMD EPYC).", "rev-vdW-DF2 single point on a slab in our DFT code, with a search for lower electronic states, 3 runs (104 to 110 atoms): 39 to 665 s each on 16 vCPUs (AMD EPYC).", "a search for a fragment's poses with the learned potential PET-MAD (78 atoms): 1,270 s on 16 vCPUs (AMD EPYC).", "a search for a step's saddles with the learned potential PET-MAD, 2 runs (78 to 110 atoms): 1,252 to 2,470 s each on 16 vCPUs (AMD EPYC, Intel Xeon).", "a search for a fragment's poses among spectators with the learned potential PET-MAD (110 atoms): 1,047 s on 16 vCPUs (Intel Xeon).", "rev-vdW-DF2 search for a saddle and its ends in our DFT code, with the learned potential PET-MAD choosing the steps (110 atoms): 1,031 s on 16 vCPUs (AMD EPYC).", "r²SCAN+rVV10 single point on a slab in our DFT code, with a search for lower electronic states, 2 runs (104 to 110 atoms): 203 to 688 s each on 16 vCPUs (AMD EPYC, Intel Xeon).", "optB88-vdW single point on a slab in our DFT code, with a search for lower electronic states, 2 runs (104 to 110 atoms): 80 to 84 s each on 16 vCPUs (AMD EPYC, Intel Xeon).", "RPBE single point on a slab in our DFT code, with a search for lower electronic states, 2 runs (104 to 110 atoms): 59 to 70 s each on 16 vCPUs (AMD EPYC, Intel Xeon).", "rev-vdW-DF2 force constants of an adsorbate by finite differences in our DFT code (110 atoms): 997 s on 16 vCPUs (AMD EPYC)."]}